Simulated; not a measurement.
{"formula": "Ca6BiO8", "space_group": "Fm-3m", "property": "Bader charges", "method": {"name": "r²SCAN, with Bader's analysis of the density", "program": "our DFT code", "known_error": "In our tests on over 100 crystals, our DFT code's and VASP's mean charges of an element differed by 0.01 e in the median, and by about 0.3 e at most, in perchlorates, where our DFT code's match a calculation with all the electrons."}, "notes": ["Sites are numbered by element in the order of the structure's list, and are given only where an element's atoms differ by 0.05 e or more.", "A Bader charge is not an oxidation state: in a salt it's usually smaller, and in an alloy it also counts how the atoms share the space.", "Our own script averages the atoms' charges, and gives any maximum of the density on a bond between two like atoms of a non-metal or metalloid to those atoms.", "Electrons between the atoms, as in an electride, count as an atom's unless the density has a maximum there.", "The values leave out spin–orbit coupling.", "The remaining notes are on the crystal's structure and ground state.", "Without a U, r²SCAN can turn an insulating oxide or halide with moments into a metal.", "r²SCAN can give a metal moments that are too large, or that the real one lacks, and can choose the wrong order."], "caution": "The crystal's structure or ground state is in some doubt; see the notes after the results.", "structure": {"cell": {"a": 9.632}, "sites": [["Ca", "24d", 0, 0.25, 0.25], ["Bi", "4a", 0, 0, 0], ["O", "8c", 0.25, 0.25, 0.25], ["O", "24e", 0.2325, 0, 0]], "relaxed_in": "r²SCAN", "starting_structure": "a calculated one from the Alexandria database"}, "values": {"mean_charges_e": {"Ca": 1.55, "Bi": 2.02, "O": -1.42}, "charges_of_unlike_sites_e": {"O1": -1.53, "O2": -1.38}, "mean_basin_volumes_Å3": {"Ca": 12.0, "Bi": 14.9, "O": 17.0}}, "ground_state": {"method": "r²SCAN", "program": "our DFT code", "energy_above_hull_meV_per_atom": 51, "magnetic_order": "ferromagnetic", "kind_of_order_is_decided_in_this_method": false}, "notes_on_the_results": {"notes": ["The remaining notes are on the crystal's structure and ground state.", "The magnetic order is undecided, since the lowest states are too close to rank with confidence.", "The ground state's Fermi level lies about 1.1 eV above a gap of about 1.3 eV, with 1 electron between them for every 15 atoms, and about 0.4 eV below a gap of about 2.3 eV, with 1 hole between them for every 15 atoms.", "By the formula's charges, its Bi has a partly filled s shell, so in the real crystal those ions may split into two valences, and have no moments. In our tests the lowest forms of BaBiO₃, SrBiO₃ and BiO₂ had two Bi sites and no moments."]}, "run_times": {"this_property": ["Our DFT code, r²SCAN single point with Bader charges (15 atoms, 432 k-points, spin-polarised): 44 s on 4 vCPUs (AMD EPYC)."]}}